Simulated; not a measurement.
{"formula": "RbRhIrSb2", "space_group": "I-4m2", "property": "Bader charges", "method": {"name": "r²SCAN+rVV10, with Bader's analysis of the density", "program": "our DFT code", "known_error": "In our tests on over 100 crystals, our DFT code's and VASP's mean charges of an element differed by 0.01 e in the median, and by about 0.3 e at most, in perchlorates, where our DFT code's match a calculation with all the electrons."}, "notes": ["A Bader charge is not an oxidation state: in a salt it's usually smaller, and in an alloy it also counts how the atoms share the space.", "Our own script averages the atoms' charges, and gives any maximum of the density on a bond between two like atoms of a non-metal or metalloid to those atoms.", "Electrons between the atoms, as in an electride, count as an atom's unless the density has a maximum there.", "The values leave out spin–orbit coupling."], "structure": {"cell": {"a": 4.163, "c": 14.911}, "sites": [["Rb", "2a", 0, 0, 0], ["Rh", "2c", 0, 0.5, 0.25], ["Ir", "2d", 0, 0.5, 0.75], ["Sb", "4e", 0, 0, 0.3527]], "relaxed_in": "r²SCAN+rVV10", "starting_structure": "a calculated one from the Open Quantum Materials Database"}, "values": {"mean_charges_e": {"Rb": 0.75, "Rh": -0.4, "Ir": -0.74, "Sb": 0.19}, "mean_basin_volumes_Å3": {"Rb": 26.9, "Rh": 19.8, "Ir": 23.4, "Sb": 29.5}}, "ground_state": {"method": "r²SCAN+rVV10", "program": "our DFT code", "energy_above_hull_meV_per_atom": 5, "magnetic_order": "none"}, "run_times": {"this_property": ["Our DFT code, r²SCAN+rVV10 single point with Bader charges (5 atoms, 800 k-points): 35 s on 4 vCPUs (Intel Xeon)."]}}